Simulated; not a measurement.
{"material": "amorphous Hf₆₅La₁₉Ti₁₆ oxide", "nominal_atomic_percent": {"Hf": 22.38, "La": 6.54, "O": 65.58, "Ti": 5.51}, "how_its_cells_were_made": "The learned potential PET-MAD-S 1.6 cooled 6 melts of about 99 atoms (starting temperature 4300 to 4500 K) at 95 to 98 K/ps, with its pressure corrected to DFT's, to 45% of their starting temperature, and then to 300 K in a few ps. VASP, in r²SCAN+rVV10 without spin, then relaxed each glass's atoms and volume at 0 K. Springs kept the hot anions from pairing. So fast a quench leaves more disorder than a real glass has, and the composition may really crystallise or unmix.", "cell": "Number 4 of 5. One cell's values scatter about the glass's.", "atoms_in_the_cell": {"Hf": 23, "La": 6, "O": 67, "Ti": 6}, "structure": {"method": "A learned potential's quench, last relaxed in r²SCAN+rVV10 by our DFT code.", "cubic_cell_side_angstrom": 10.891, "positions_angstrom": {"Hf": [[0.6, 8.5, 8.07], [9.48, 5.17, 2.96], [6.42, 9.73, 10.81], [3.68, 5.48, 2.91], [8.54, 8.7, 2.35], [0.46, 4.11, 5.48], [3.57, 2.57, 1.51], [10.67, 1.26, 6.97], [0.83, 3.03, 9.65], [6.08, 2.45, 10.11], [2.62, 1.15, 4.62], [0.36, 2.72, 1.92], [2.82, 6.55, 5.58], [4.02, 9.46, 6.14], [6.61, 6.38, 0.19], [10.51, 6.47, 10.66], [8.81, 3.69, 10.83], [6.05, 0.25, 4.24], [3.72, 5.21, 10.6], [5.07, 7.25, 8.28], [7.58, 2.43, 7.15], [6.6, 3.5, 2.4], [0.86, 7.8, 2.6]], "La": [[9.75, 10.74, 10.07], [3.44, 0.32, 8.99], [8.68, 5.45, 7.78], [4.62, 3.59, 6.15], [8.05, 9.82, 6.99], [6.67, 6.62, 5.09]], "O": [[8.19, 10.27, 0.98], [1.02, 1.33, 8.65], [7.75, 3.42, 9.06], [10.23, 4.48, 9.48], [8.48, 5.94, 10.41], [9.73, 6.99, 1.79], [10.54, 4.64, 1.16], [3.09, 0.33, 6.6], [7.09, 0.98, 5.91], [8.73, 3.27, 2.05], [5.63, 2.31, 8.01], [0.59, 6.61, 8.83], [3.5, 5.56, 7.43], [6.88, 4.22, 6.31], [9.93, 0.11, 5.49], [3.9, 10.24, 4.12], [5.78, 10.3, 2.29], [6.14, 7.93, 9.88], [1.34, 10.82, 3.79], [2.68, 7.13, 3.64], [2.19, 8.36, 6.67], [10.24, 8.36, 9.97], [4.78, 6.15, 1.31], [9.78, 7.76, 6.94], [1.88, 9.41, 9.58], [2.12, 2.37, 3.02], [10.28, 2.24, 10.85], [5.45, 5.55, 9.52], [1.79, 2.39, 0.41], [9.35, 5.46, 5.29], [10.68, 3.64, 3.67], [4.62, 1.72, 4.68], [7.72, 9.91, 9.28], [4.65, 5.63, 4.71], [0.91, 6.04, 6.35], [4.56, 7.5, 6.23], [7.15, 1.78, 3.31], [2.42, 4.57, 4.91], [1.15, 2.11, 5.64], [0.22, 8.63, 4.47], [4.29, 9.25, 0.28], [5.51, 0.5, 10.07], [8.59, 7.82, 4.26], [3.37, 7.08, 9.7], [7.84, 1.75, 0.26], [2.38, 8.94, 1.81], [6.99, 7.97, 1.36], [4.16, 3.22, 10.36], [6.92, 7.01, 7.4], [1.22, 3.77, 7.57], [7.41, 5.31, 3.09], [3.33, 0.58, 1.47], [8.87, 1.1, 8.02], [10.56, 10.17, 7.82], [0.23, 6.2, 3.76], [1.98, 4.71, 9.78], [4.62, 9.34, 8.07], [8.29, 10.44, 3.46], [6.05, 9.51, 5.47], [6.78, 4.25, 0.5], [1.39, 7.02, 0.7], [2.73, 4.55, 1.45], [5.53, 2.17, 1.26], [10.17, 1.07, 2.45], [4.69, 3.75, 2.99], [10.47, 9.37, 2.17], [9.67, 3.1, 6.62]], "Ti": [[10.15, 7.22, 5.21], [3.94, 10.01, 2.12], [2.66, 8.37, 10.86], [1.75, 5.39, 8.06], [8.34, 1.04, 2.08], [10.53, 10.47, 3.85]]}}, "density": {"method": "The volume that VASP's r²SCAN+rVV10 gave after the learned potential's quench.", "known_error": "It was 4% from the measured density (root mean square) in 45 oxide glasses and dense films.", "g_per_cm3": 8.09}, "thermal_conductivity": {"method": "Calculated by the harmonic theory of Allen and Feldman, in r²SCAN+rVV10 without spin, by our plane-wave PAW DFT code. That relaxed the cell's atoms again at its volume, to 0.003 eV/Å, and found its force constants by perturbation theory, at 500 eV and Γ. They were interpolated to 4×4×4 wavevectors, with the long-ranged forces of the Born charges. A mode's diffusivity sums its couplings to the others by the heat flux, and we gave that sum's delta function a Gaussian's standard deviation of 1.1 meV, which is four spacings of the lower half of the modes. The modes have Bose–Einstein statistics, and the structure is frozen at every temperature. Anharmonicity, the long free paths of sound waves, any electrons' heat and a film's interfaces are left out.", "known_error": "It usually reads low, and it failed its check on films. For about 55 bulk oxide glasses at room temperature, it gave a median 0.8 of the measured value, and 0.65 to 1.1 for eight in ten. About a quarter of those were measured as diffusivities, which we multiplied by our own heat capacities. For 19 oxide and nitride films the median was 0.8 too, but that range was 0.5 to 1.6, and it predicted the changes between one laboratory's films no better than assuming none. In–Zn and In–Ga–Zn oxides read 0.45 to 0.75, and no oxide of Hf or Zr could be checked. Other temperatures are nearly unchecked, and the cold values can be much lower still, as Si₃N₄'s was at 100 K.", "at_300_k_w_per_m_k": 0.86, "along_x_y_and_z_at_300_k_w_per_m_k": [0.852, 0.874, 0.855], "by_temperature_w_per_m_k": {"100 K": 0.408, "150 K": 0.574, "200 K": 0.702, "250 K": 0.794, "300 K": 0.86, "400 K": 0.943, "500 K": 0.988, "600 K": 1.02}}, "dielectric_response": {"method": "Perturbation theory in r²SCAN+rVV10 by our DFT code, on a shifted 2×2×2 mesh, with the ions' part from the harmonic modes at Γ. One soft mode can dominate that part in a cell.", "known_error": "These weren't themselves checked against measurements. In 356 oxide cells both constants were a median 2% above those of a method in VASP, whose static constant erred by about 25% against measured oxides. That one was 1.6 to 1.8 times too high for five of nine films with much La or Zr, and only 0.4 to 0.6 of the four highest measured constants, those of Nb₂O₅, SrTa₂O₆, LaLuO₃ and a bismuth borate.", "electronic_dielectric_constant": 4.55, "static_dielectric_constant": 25.2, "mean_born_charges_e": {"Hf": 5.02, "La": 4.32, "O": -2.53, "Ti": 4.66}}, "notes_on_the_results": {"remarks": ["One melt gave no relaxation. The relaxation stalled."]}, "run_times": ["r²SCAN+rVV10 relaxation, perturbation theory with a field and Allen–Feldman sums in our DFT code (102 atoms): 781 s on 16 vCPUs (AMD EPYC)."]}